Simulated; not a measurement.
{"formula": "Y3MgNi8", "space_group": "R3m", "property": "orbital make-up of the electronic states", "method": {"name": "r²SCAN, with Löwdin's projections of the states", "program": "our DFT code", "known_error": "In our tests on 61 crystals, our DFT code and VASP agreed within 0.05 eV on a centre and 1 point on a share nine times in ten, but another choice of orbitals often changes a share by 10 to 60% of itself, and typically moves a centre by 0.1 eV, or by 0.3 for an early metal's d and 0.7 for a metal's p."}, "notes": ["Our DFT code projects the states on free atoms' orbitals, made orthogonal by Löwdin's method, and our own script averages over energy, so counts and shares are approximate.", "A shell's centre is the mean energy of the middle 80% of its filled states, over all its element's atoms, and its marks are the means around their 10% and 90% points. Its count includes its share of the bonds, so a formally empty shell has one too.", "Energies are from the Fermi level, and states are counted down to −12 eV, or −17 for Y 4d. A shell may have gaps between its marks, so its centre is a mean and needn't be a level. Weight in a distant band can pull a mark far out, and the centre too.", "Densities of states are of both spins, and are converged to about 5%, except beside narrow peaks and in dips. Those at the Fermi level are averaged over about 0.1 eV, so beside a steep edge they take in its tail.", "The rest of the states lies in shells that aren't named, such as most elements' outer s, or in no orbital, as between the atoms. Most metals' empty p shells aren't projected on, so their neighbours' counts and shares take in part of that weight.", "The d shell of Y is wide enough to take in part of the neighbours' states, so its weight in the filled states and at the Fermi level can be too high."], "values": {"filled_shells": {"Y 4d": {"electrons_per_atom": 2.5, "centre_eV": -2.55, "lower_mark_eV": -4.5, "upper_mark_eV": -0.6}, "Ni 3d": {"electrons_per_atom": 8.9, "centre_eV": -1.83, "lower_mark_eV": -3.2, "upper_mark_eV": -0.6}}, "states_at_the_fermi_level_per_eV_per_atom": 0.58, "mean_states_per_eV_per_atom_in_ranges_from_the_fermi_level": {"−1.5 to 0 eV": 1.7, "−0.3 to 0 eV": 1.03, "0 to 0.3 eV": 0.45, "0 to 1.5 eV": 0.57}, "shares_at_the_fermi_level_percent": {"Ni 3d": 71, "Y 4d": 12, "the rest": 17}, "states_at_the_fermi_level_per_eV_per_atom_of_its_element": {"Y 4d": 0.28, "Ni 3d": 0.63}}, "structure": {"cell": {"a": 4.968, "c": 24.441}, "sites": [["Y", "3a", 0, 0, 0], ["Y", "3a", 0, 0, 0.1278], ["Y", "3a", 0, 0, 0.5101], ["Mg", "3a", 0, 0, 0.632], ["Ni", "3a", 0, 0, 0.3164], ["Ni", "3a", 0, 0, 0.8169], ["Ni", "9b", 0.1678, 0.8322, 0.3995], ["Ni", "9b", 0.1681, 0.8319, 0.9012]], "relaxed_in": "r²SCAN", "starting_structure": "a calculated one from the Alexandria database"}, "ground_state": {"method": "r²SCAN", "program": "our DFT code", "energy_above_hull_meV_per_atom": 3, "magnetic_order": "none"}, "notes_on_the_results": {"notes": ["Within 1.5 eV of the Fermi level the density of states, per eV and atom and averaged over about 0.1 eV, is highest (3.42) at −1.05 eV. It stays above half of that from −1.28 to −0.68 eV. Within 1.5 eV of the Fermi level it is lowest (0.41) at +0.15 eV."]}, "run_times": {"this_property": ["Our DFT code, r²SCAN single point with density of states (12 atoms, 9×9×9 k-mesh, 16×16×16 k-mesh for the density of states): 93 s on 16 vCPUs (AMD EPYC)."]}}